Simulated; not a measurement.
{"formula": "AgCrHfS4", "space_group": "Cm", "property": "Bader charges", "method": {"name": "r²SCAN, with Bader's analysis of the density", "program": "our DFT code", "known_error": "In our tests on over 100 crystals, our DFT code's and VASP's mean charges of an element differed by 0.01 e in the median, and by about 0.3 e at most, in perchlorates, where our DFT code's match a calculation with all the electrons."}, "notes": ["Sites are numbered by element in the order of the structure's list, and are given only where an element's atoms differ by 0.05 e or more.", "A Bader charge is not an oxidation state: in a salt it's usually smaller, and in an alloy it also counts how the atoms share the space.", "Our own script averages the atoms' charges, and gives any maximum of the density on a bond between two like atoms of a non-metal or metalloid to those atoms.", "The values leave out spin–orbit coupling.", "The remaining notes are on the crystal's structure and ground state.", "r²SCAN can choose the wrong magnetic order, or give one to a crystal that really has none."], "caution": "The crystal's structure or ground state is in some doubt; see the notes after the results.", "structure": {"cell": {"a": 14.418, "b": 3.602, "c": 6.129, "beta": 116.98}, "sites": [["Ag", "2a", 0, 0, 0], ["Cr", "2a", 0.2532, 0, 0.2894], ["Hf", "2a", 0.7467, 0, 0.767], ["S", "2a", 0.135, 0, 0.4822], ["S", "2a", 0.358, 0, 0.0694], ["S", "2a", 0.6464, 0, 0.0186], ["S", "2a", 0.8591, 0, 0.5501]], "relaxed_in": "r²SCAN", "starting_structure": "a calculated one from the Materials Project"}, "values": {"mean_charges_e": {"Ag": 0.54, "Cr": 1.4, "Hf": 2.24, "S": -1.04}, "charges_of_unlike_sites_e": {"S1": -1.08, "S2": -1.08, "S3": -1.02, "S4": -1.0}, "mean_basin_volumes_Å3": {"Ag": 18.9, "Cr": 9.8, "Hf": 11.9, "S": 25.3}}, "ground_state": {"method": "r²SCAN", "program": "our DFT code", "energy_above_hull_meV_per_atom": 27, "magnetic_order": "antiferromagnetic"}, "notes_on_the_results": {"notes": ["The remaining notes are on the crystal's structure and ground state.", "Another structure of this formula, one from the Materials Project in space group Imma, lies 23 meV per atom below the crystal.", "Without a U, the gap in r²SCAN of a compound with moments on an open d shell can be several times too narrow."]}, "run_times": {"this_property": ["Our DFT code, r²SCAN single point with Bader charges (14 atoms, 144 k-points, spin-polarised): 26 s on 16 vCPUs (AMD EPYC)."]}}